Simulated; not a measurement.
{"formula": "Cs2Rb2ZnBi2", "space_group": "R-3m", "property": "electric field gradients and quadrupole couplings", "method": {"name": "r²SCAN+rVV10", "program": "dft", "known_error": "In our tests on 74 crystals, 83 quadrupole couplings of various elements lay typically 10% from the measured ones, and within 25% four times in five, though small ones can be far off."}, "notes": ["The gradients are for atoms at rest. Vzz is the tensor's principal value of largest size. A coupling is the size of eQVzz/h, for the isotope's tabulated quadrupole moment Q (Stone, IAEA, INDC(NDS)-0833, 2021, and for Bi arXiv:2503.19488). The gradients are calculated with harder PAW data than usual, which can change the gradients at elements other than Bi by about a tenth.", "Spin–orbit coupling is left out, which can move the gradients at and beside Bi. In our tests it moved some heavy elements' by next to nothing, and Bi's in Bi₂Se₃ by over half.", "The remaining notes are on the crystal's structure and ground state.", "The ground state's two gaps alone don't show whether spin–orbit coupling has inverted the bands.", "Without spin–orbit coupling, the gap in r²SCAN+rVV10 of a compound of Pb, Bi or Po can be far wider than the real one, as it is in PbTe and Bi₂Te₃.", "With spin–orbit coupling a gap in r²SCAN+rVV10 is usually too narrow, unless the bands are inverted, so it needn't be nearer the real one than the gap without."], "values": {"sites": {"Cs": {"Vzz_1e21_V_per_m2": 0.75, "asymmetry": 0.0, "isotope": "133Cs", "quadrupole_coupling_size_MHz": 0.062, "highest_NQR_line_MHz": 0.013}, "Rb": {"Vzz_1e21_V_per_m2": 4.78, "asymmetry": 0.0, "isotope": "87Rb", "quadrupole_coupling_size_MHz": 15.4, "highest_NQR_line_MHz": 7.71}, "Zn": {"Vzz_1e21_V_per_m2": -13.4, "asymmetry": 0.0, "isotope": "67Zn", "quadrupole_coupling_size_MHz": 39.4, "highest_NQR_line_MHz": 11.8}, "Bi": {"Vzz_1e21_V_per_m2": 26.3, "asymmetry": 0.0, "Vzz_axis": "along c (towards a neighbouring Zn)", "isotope": "209Bi", "quadrupole_coupling_size_MHz": 268, "highest_NQR_line_MHz": 44.7}}}, "structure": {"cell": {"a": 6.329, "c": 31.118}, "sites": [["Cs", "6c", 0, 0, 0.2062], ["Rb", "6c", 0, 0, 0.3724], ["Zn", "3a", 0, 0, 0], ["Bi", "6c", 0, 0, 0.0817]], "relaxed_in": "r²SCAN+rVV10", "starting_structure": "a calculated one from the Open Quantum Materials Database"}, "ground_state": {"method": "r²SCAN+rVV10", "program": "dft", "energy_above_hull_meV_per_atom": 16, "magnetic_order": "none"}, "notes_on_the_results": {"notes": ["By Löwdin's projections, Bi's p orbital along the axis of Vzz holds 1.31 electrons, and the two across it 1.51 each on average. These counts move charge from anions to cations, so they compare only between sites with like neighbours, and to about 0.03 electron. In our tests an imbalance of under 0.2 electron followed the gradient poorly."]}, "run_times": {"this_property": ["r²SCAN+rVV10 single point with electric field gradients (7 atoms, 108 k-points, 800 eV cutoff): 46 s on 4 vCPUs (Intel Xeon).", "r²SCAN+rVV10 single point (7 atoms, 108 k-points): 19 s on 4 vCPUs (Intel Xeon).", "Together these used 4.3 vCPU-minutes."]}}